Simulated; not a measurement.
{"formula": "Rb3IrF7", "space_group": "Cm", "property": "magnetic ground state among collinear orders", "method": {"name": "r²SCAN", "program": "The DFT code, and the DFT code for spin–orbit coupling, in r²SCAN's locally collinear form", "known_error": "On insulators without a U in our tests, it told rightly whether a magnet has a net moment or is an antiferromagnet in 124 of 135, missed measured ordered moments by 0.4 μB on average, and gave an order to 9 of 22 that really have none. Its competing phases and elements may have used any of our builds. Put on one zero, their energies agreed within 0.13 meV per atom in nine of ten, but about one magnetic run in fifty ended in another state."}, "notes": ["The moments are spins alone, and a site's is that within a sphere whose radius is about 0.4 of its atom's shortest bond. That holds only a third to three quarters of a 4d or 5d ion's spin.", "A label such as F4 counts that element's sites, in the structure's order.", "The values with spin–orbit coupling rest on a further run, with no atom moved and the spins started along c. All the others leave it out.", "The magnetic orders were compared without spin–orbit coupling, which is strong on Ir, and can change which is lowest."], "caution": "Some of these results are doubtful; see the notes after them.", "values": {"magnetic_order": "ferromagnetic", "kind_of_order_is_decided_in_this_method": false, "net_moment_μB_per_formula_unit": 1.0, "magnetisation_T": 0.056, "site_moments_μB": {"Ir": 0.51, "F4": 0.06, "F5": 0.06}, "with_spin_orbit": {"sizes_of_spin_moments_μB": {"Ir": 0.08}, "net_spin_moment_μB_per_formula_unit": 0.16}, "without_it_on_the_same_k_points": {"sizes_of_spin_moments_μB": {"Ir": 0.52}, "net_spin_moment_μB_per_formula_unit": 1.0}, "list_of_orders": [{"order": "parallel spins", "energy_meV_per_magnetic_atom": 0}, {"order": "spins opposed in none of the Ir–Ir pairs at 5.51 Å and all at 7.18 Å", "energy_meV_per_magnetic_atom": 0.0}, {"order": "spins opposed in half of the Ir–Ir pairs at 5.51 Å and none at 7.18 Å", "energy_meV_per_magnetic_atom": 0.1}, {"order": "spins opposed in half of the Ir–Ir pairs at 5.51 Å and all at 7.18 Å", "energy_meV_per_magnetic_atom": 0.1}, {"order": "spins opposed in all of the Ir–Ir pairs at 5.51 Å and all at 7.18 Å", "energy_meV_per_magnetic_atom": 0.2}]}, "structure": {"cell": {"a": 7.493, "b": 8.074, "c": 7.185, "beta": 107.39}, "sites": [["Rb", "2a", 0, 0, 0], ["Rb", "4b", 0.1133, 0.2649, 0.5408], ["Ir", "2a", 0.5012, 0, 0.0467], ["F", "2a", 0.3929, 0, 0.2704], ["F", "2a", 0.6031, 0, 0.8222], ["F", "2a", 0.9103, 0, 0.6044], ["F", "4b", 0.1724, 0.33, 0.1803], ["F", "4b", 0.3293, 0.1676, 0.908]], "relaxed_in": "r²SCAN", "starting_structure": "a calculated one from the Alexandria database"}, "ground_state": {"method": "r²SCAN", "program": "The DFT code, and the DFT code for spin–orbit coupling, in r²SCAN's locally collinear form", "energy_above_hull_meV_per_atom": 51}, "notes_on_the_results": {"notes": ["By their coarse meshes of k-points, the list's energies can be several meV off.", "The lowest orders that were compared lie within 1 meV per magnetic atom of each other, so in this method the crystal would order only below about 10 K, if at all, unless other pairs of spins couple more strongly.", "The crystal's relaxation moved far from the starting structure.", "The magnetic order is undecided, since the lowest states are too close to rank with confidence. One of them has opposed spins and no net moment, and the values are for another.", "This is the lowest state found from 11 collinear starts. The list's distances and energies, per Ir, are from rougher runs with fewer k-points, on the structure relaxed from parallel spins. With the full k-points, and relaxed only where that promised a gain, the best other state lies within 0.1 meV per Ir of it. The list leaves out further states, from +0.2 up.", "Without a U, the gap in r²SCAN of a compound with moments on an open d shell can be several times too narrow.", "The two runs' gaps are 0.82 eV with the coupling and 0.67 eV without it, and the gap that is given adds that change to the ground state's own.", "With spin–orbit coupling, Ir's spin density can point many ways within each atom, and r²SCAN has no unique form for that. The run with it takes the locally collinear form, which follows the spin's direction at each point. The gap and Ir's spin can depend strongly on that choice, and on the code. The projected form, which is the DFT code's default and takes only the spin along one axis, tends to give narrower gaps, and the multicollinear form wider ones. None is known to be the most accurate.", "The integral of the spin density's size, whatever its direction, is 1.08 μB per formula unit with the coupling and 1.08 without it."]}}